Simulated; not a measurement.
{"property": "core-level binding energies and their shifts (XPS)", "surface": "bare cubic TaN(100), distorted", "species": "CHF3 (trifluoromethane), adsorbed whole. 1 of its F is bonded to 1 Ta of the surface.", "series": ["Core levels after adsorption of the fluoromethanes on bare cubic TaN(100), distorted, changing the number of F", "Core levels after adsorption of compounds of C on bare cubic TaN(100), distorted, changing the ligands"], "slab": "The slab was cut from the bulk crystal, with 3 atomic layers. The lowest is held at the bulk's places. The best arrangements from annealing with the learned potential PET-MAD-S were at most 0.01 eV lower in DFT. Here its cell has 48 Ta, 48 N, C, H and 3 F in all, on 1.54 nm², which makes 0.65 of the added species per nm². Real cubic TaN has vacancies. This perfect, thin slab distorts, which lifts one top N in four and lowers the energy by about 0.17 eV for each top Ta. That pattern is this cell's, not a measured one, and an adsorbate can change it. The clean face is metastable, as a rearranged form of a slab of 64 atoms lies about 0.9 eV lower in r²SCAN+rVV10.", "definition": "A binding energy is the energy that takes one electron out of that atom's core shell, with the other electrons relaxed and the nuclei held, as in the main line of an X-ray photoelectron spectrum (XPS). It counts from the Fermi level. For a shift from a gas, the clean face's work function is added. A shift is this line less the other, so that a positive one is a higher binding energy. Its initial-state part is the change in the depth of the shell's Kohn–Sham level without a hole, and its final-state part is the rest, which is negative where the hole is better screened. Satellites, multiplets and vibrations are left out.", "method": "Plane-wave PAW DFT in VASP 6.6.1, in r²SCAN, RPBE and PBEsol, all on that one structure, with a cutoff of 450 eV, real-space projectors, Gaussian smearing of 0.15 eV, a Γ-centred 3×3 mesh, and the Coulomb kernel cut off across the vacuum. The PAW files are Ta_pv, N_GW, C, H and F. Each energy is the difference of two self-consistent total energies, with and without the hole (ΔSCF). The hole is spherical and has no spin, and the rest of the core is frozen. The runs have no spin. The electron goes to the Fermi level. Our own classical correction, for a charge and its mirror image with the calculated dipole, takes out the repulsion of the hole's periodic images. Charges are Bader's, from critic2, and count the hole's own. They're only a rough guide to a shift, since a hole makes its atom's basin swell, and the border between two atoms of one element moves easily. So a species' gain of Bader electrons overstates what the hole draws from the slab, most of all where its atom is bonded to the surface. A bond here is a distance within about 0.4 Å of the sum of two covalent radii.", "scale": "The calculation gives only differences, so each functional is made to match one measured line of each element, which no shift depends on: F 1s at 694.31 eV in HF gas (as given by Beach, 1985); C 1s at 290.84 eV in CH4 gas (as given by Wang and Chong, 2025); Ta 4f7/2 at 21.6 eV from the Fermi level in tantalum (as given by the X-Ray Data Booklet); N 1s at 405.52 eV in NH3 gas (as given by Jana and Herbert, 2023).", "known_errors": "Our lab check was on faces of metals, clean and with atoms or small molecules. r²SCAN missed 19 measured shifts of the substrate's own top atoms by 0.07 eV on average, or 20% of their mean size (RPBE by 0.06 eV and PBEsol by 0.06 eV), and by 0.1 at most, and had the right sign in 15 of the 15 of 0.2 eV or more. It missed 34 binding energies by 0.20 eV on average, or 0.05% (RPBE by 0.26 eV and PBEsol by 0.27 eV), and by 0.7 at most. In a change of those from one species or surface to another it missed by 0.29 eV, or 23% of the changes' mean size. That met our own marks. It had no case like this one, with such a species on this sort of substrate, so these values' errors may be larger. The scale of Ta is set in a metallic crystal, and carries over to other materials less well. On such scales r²SCAN's binding energies of gases were off from measurements by -0.1 to +0.1 eV for Sn, -1.2 to -0.3 eV for Ti, -1.1 to -0.3 eV for Cr, +0.3 to +0.4 eV for Fe and +0.2 to +0.9 eV for Co (at most 0.3%), and no other element was tested. A distance between such a line and another element's has that error too, and shifts between like compounds should be surer. On the molecules by which we chose the PAW files, r²SCAN's shifts differed on average from those of all-electron PySCF, whose whole core relaxes, by 0.03 eV for F (3%; 8 molecules; 0.01 eV in the final-state part alone), 0.05 eV for C (1%; 10 molecules; 0.03 eV in the final-state part alone), 0.19 eV for Ta (6%; 3 molecules; 0.07 eV in the final-state part alone) and 0.04 eV for N (1%; 8 molecules; 0.02 eV in the final-state part alone). In tests on Al, Cu or Ru, a line moved by 0.02 eV on average and 0.07 at most with the holes twice as far apart, at the same coverage (6 holes, in PBEsol); by 0.01 eV on average and 0.02 at most with a finer k-mesh (6 holes, in PBEsol); by 0.04 eV on average and 0.14 at most with a cutoff of 600 eV and exact projectors (6 holes, in r²SCAN). At the top of a tall species the holes' distance moved one by 0.11 eV. No thicker slab of a metal was tested. No shift of a surface species from a free molecule was checked against measurements, and such a one also has the error of the face's vacuum level. The lines are for this coverage, and include the field of the species in the other cells. In three PBEsol tests outside metals, a quarter of the coverage moved a line by 0.14 to 0.37 eV, or 14 to 27% of the species' change to the vacuum level. A line also depends on its structure: bonds 0.02 Å shorter moved one molecule's Hf 4f by 0.22 eV.", "substrate": {"about": "Its own lines are of a hole in a supercell of 128 atoms of the bulk crystal, at the slab's calculated lattice. The scales' crystals have lattices of their own, so even a pure metal's line can differ a little from the one that sets its scale.", "doubt": "Ta's levels in the clean slab's middle lie 0.8 eV higher than the bulk's, from the Fermi level in r²SCAN. So the slab is probably too thin, or too distorted, and its lines and shifts may be off by as much.", "binding_energy_eV": {"Ta 4f7/2": {"r²SCAN": 24.02, "RPBE": 23.92, "PBEsol": 23.89}, "N 1s": {"r²SCAN": 398.42, "RPBE": 398.45, "PBEsol": 398.64}}, "clean_face's_work_function_eV": {"r²SCAN": 3.28, "RPBE": 3.18, "PBEsol": 3.49}, "work_function_with_the_species_in_r²SCAN_eV": 3.15}, "lines": [{"line": "F 1s", "atom": "F1", "which_is": "F in CHF3, bonded to C, and to Ta of the surface", "atoms_like_it_with_itself": 1, "bond_lengths_ang": {"C": [1.38], "surface Ta": [2.47]}, "height_over_the_clean_face's_outermost_heavy_atom_ang": 1.8, "binding_energy_eV": {"r²SCAN": 689.28, "RPBE": 688.98, "PBEsol": 688.95}, "shifts": [{"from": "free CHF3's F bonded to C", "eV": {"r²SCAN": -1.99, "RPBE": -2.23, "PBEsol": -2.11}, "initial-state_part_in_r²SCAN_eV": 0.99, "final-state_part_in_r²SCAN_eV": -2.98}], "in_r²SCAN": {"bader_charge_without_and_with_the_hole_e": [-0.69, -0.01], "species'_gain_of_bader_electrons_with_the_hole": 0.45, "correction_for_the_hole's_images_already_included_eV": -0.02}}, {"line": "C 1s", "atom": "C2", "which_is": "C in CHF3, bonded to H and 3 F", "atoms_like_it_with_itself": 1, "bond_lengths_ang": {"H": [1.09], "F": [1.32, 1.33, 1.38]}, "height_over_the_clean_face's_outermost_heavy_atom_ang": 2.7, "binding_energy_eV": {"r²SCAN": 293.08, "RPBE": 292.64, "PBEsol": 292.59}, "shifts": [{"from": "free CHF3's C bonded to H and 3 F", "eV": {"r²SCAN": -2.72, "RPBE": -2.89, "PBEsol": -2.78}, "initial-state_part_in_r²SCAN_eV": 0.54, "final-state_part_in_r²SCAN_eV": -3.26}], "in_r²SCAN": {"bader_charge_without_and_with_the_hole_e": [1.8, 0.73], "species'_gain_of_bader_electrons_with_the_hole": 0.7, "correction_for_the_hole's_images_already_included_eV": -0.02}}, {"line": "F 1s", "atom": "F3", "which_is": "F in CHF3, bonded to C", "atoms_like_it_with_itself": 2, "bond_lengths_ang": {"C": [1.32]}, "height_over_the_clean_face's_outermost_heavy_atom_ang": 3.9, "doubt": "With a hole in every cell the work function is under 2 eV, so the species probably draws too many electrons. In one such test, putting the holes twice as far apart cut those by 30%, and the line by 0.11 eV.", "binding_energy_eV": {"r²SCAN": 690.05, "RPBE": 689.74, "PBEsol": 689.71}, "shifts": [{"from": "free CHF3's F bonded to C", "eV": {"r²SCAN": -1.23, "RPBE": -1.48, "PBEsol": -1.35}, "initial-state_part_in_r²SCAN_eV": 0.7, "final-state_part_in_r²SCAN_eV": -1.93}], "in_r²SCAN": {"bader_charge_without_and_with_the_hole_e": [-0.66, -0.04], "species'_gain_of_bader_electrons_with_the_hole": 0.5, "correction_for_the_hole's_images_already_included_eV": -0.08}}, {"line": "Ta 4f7/2", "atom": "Ta4", "which_is": "surface Ta bonded to 5 N, and to F of the species", "atoms_like_it_with_itself": 1, "bond_lengths_ang": {"N": [2.15, 2.2, 2.22, 2.26, 2.3], "species F": [2.47]}, "height_over_the_clean_face's_outermost_heavy_atom_ang": -0.7, "binding_energy_eV": {"r²SCAN": 23.92, "RPBE": 23.79, "PBEsol": 23.76}, "shifts": [{"from": "the substrate's own line", "eV": {"r²SCAN": -0.1, "RPBE": -0.13, "PBEsol": -0.13}, "initial-state_part_in_r²SCAN_eV": -0.22, "final-state_part_in_r²SCAN_eV": 0.12}], "in_r²SCAN": {"bader_charge_without_and_with_the_hole_e": [1.8, 1.3], "correction_for_the_hole's_images_already_included_eV": 0.0}}], "agreement_of_the_functionals": {"shifts_whose_sign_they_agree_on": 3, "shifts_whose_sign_they_disagree_on": 0, "other_shifts_within_0.1_eV_of_zero_in_one_or_more": 1, "their_mean_span": "0.17 eV, or 11% of the shifts' mean size"}, "clean_face's_top_atoms'_binding_energies_in_r²SCAN_eV": ["Ta bonded to 5 N, 0.7 Å deep: 23.85"], "structure": {"about": "In Å, with z along the outward normal. The atoms with lines are numbered, and the rest of the species and the slab's nearest atoms follow.", "cell_ang": [[12.409, 0.0, 0.0], [0.0, 12.409, 0.0], [0.0, 0.0, 19.0]], "atoms": ["F1 0.00 0.00 0.00", "C2 0.47 -0.90 0.94", "F3 0.31 -0.33 2.12", "Ta4 0.34 -0.18 -2.44", "H 1.51 -1.14 0.71", "F -0.31 -1.98 0.86", "N 0.19 -0.31 -4.58", "N 1.78 -1.68 -1.71", "N 1.82 1.44 -2.13", "N -1.36 -1.67 -2.32", "N -1.29 1.44 -2.32", "Ta 3.20 -0.24 -2.42", "Ta 1.63 1.43 -4.47", "Ta 1.87 -1.67 -4.44", "Ta 0.36 -3.13 -2.45", "Ta -1.10 1.43 -4.51", "Ta -1.54 -1.66 -4.51", "Ta 0.35 3.08 -2.45", "Ta -3.00 -0.04 -2.45", "N 0.18 -3.03 -4.57"]}, "run_times": ["the ground state of a slab in VASP, in PBEsol and then RPBE and then r²SCAN (101 atoms): 1,999 s on 16 vCPUs (AMD EPYC).", "a core hole of a slab in VASP, in PBEsol and then RPBE and then r²SCAN, 4 runs (101 atoms): 3,195 to 4,637 s each on 16 vCPUs (AMD EPYC, Intel Xeon)."]}